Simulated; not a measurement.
{"formula": "CaMgSi", "space_group": "Pnma", "property": "the elastic constants, and the bulk, shear and Young's moduli, in a hybrid", "method": {"name": "small strains in a hybrid, starting from the crystal as relaxed in HSEsol", "program": "dft", "run_in": "HSEsol", "as_run": ["The DFT code strained the relaxed crystal in HSEsol. Its stresses aren't corrected for its coarse k-mesh, since r²SCAN's gap is so narrow that a strain may close it."], "in_general": "The crystal is strained slightly along each independent direction, in the hybrid that relaxed it and its own magnetic order. Each cell's atoms are relaxed on a coarse k-mesh, and r²SCAN's change of stress on a fine one corrects for that, except in a magnetic or correlated insulator, or where a strain nearly closes r²SCAN's gap. The moduli are Hill's means at 0 K. The DFT code relaxes the crystal and each strained cell's atoms, and gives the stresses. Our own scripts combine them and fit the constants."}, "caution": "Some of these results are doubtful; see the notes after them.", "values": {"bulk_modulus_in_GPa": 55, "shear_modulus_in_GPa": 45, "Young's_modulus_in_GPa": 106}, "structure": {"cell": {"a": 7.415, "b": 4.401, "c": 8.227}, "sites": [["Ca", "4c", 0.019, 0.25, 0.1811], ["Mg", "4c", 0.1442, 0.25, 0.564], ["Si", "4c", 0.2706, 0.25, 0.8851]], "relaxed_in": "HSEsol", "starting_structure": "a measured one from the Crystallography Open Database"}, "notes_on_the_results": {"notes": ["The DFT code strained the relaxed crystal in HSEsol. Its stresses aren't corrected for its coarse k-mesh, since r²SCAN's gap is so narrow that a strain may close it.", "Elastic constants in GPa (atoms relaxed under strains of about 1%, x along a and y in the plane of a and b): C₁₁ = 117, C₁₂ = 20.0, C₁₃ = 22.0, C₂₂ = 122, C₂₃ = 38.5, C₃₃ = 96.1, C₄₄ = 54.5, C₅₅ = 42.9, C₆₆ = 46.4.", "A polycrystal, by Hill's mean: bulk modulus 55.0 GPa, shear modulus 45.2 GPa, Young's modulus 106 GPa, Poisson's ratio 0.18."]}, "run_times": {"this_calculation": ["HSEsol relaxation in a fixed cell for the elastic constants, 7 runs (12 atoms, 45 k-points): from 91 s (3 steps) to 5.2 min (5 steps) on 16 vCPUs, summing to 23 min."]}}